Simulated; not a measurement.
{"formula": "Ba2MgGe2O7", "space_group": "P-42_1m", "property": "point defect", "of": {"defect": "Sb on Ge's site"}, "method": {"name": "r²SCAN supercell at one k-point, searched from several starting structures in PBEsol, relaxed in VASP, given its energies by single points in our DFT code, corrected for its size, and set against HSE06's band edges", "program": "VASP 6.6.1 for the supercells' structures, with our DFT code for their energies, our DFT code for the band edges and the permittivity, and pydefect 0.10.1 for the correction", "known_error": "Twenty donors' levels were 0.15 eV from measured ones on average, but the seven deeper than 0.1 eV were 0.4 off and the worst 1.4; formation energies were 0.5 eV off for Schottky and Frenkel pairs, nearly all in halides, and a like calculation of neutral oxygen vacancies was 0.8 eV off. All those tests but the oxygen vacancies' had VASP's energies for the supercells, and not our DFT code's. The cells weren't relaxed again in our DFT code, which would usually change the energies only slightly. A capture's relaxation and emission peak are more sensitive to that."}, "notes": ["Charges from +1 to −1 were calculated, in a supercell of 48 atoms whose images lie 10.1 Å apart. There, at one mean-value k-point, away from Γ, VASP relaxed eleven defect structures with PBEsol, and then, with r²SCAN, the best at each charge that the defect held. A relaxation stops, often at its first step in the second functional, once it is predicted to gain under 4 meV more in the first or 8 meV in the second, and that gain is counted. One that runs out of steps may have up to 50 meV left. The size correction (after Kumagai and Oba) uses a static permittivity of 7.7 to 8.9 by axis.", "The remaining notes are on the crystal's structure and ground state.", "The gap in r²SCAN is typically 20 to 30% too narrow, by our tests."], "caution": "Some of these results are doubtful; see the notes after them.", "structure": {"cell": {"a": 8.388, "c": 5.562}, "sites": [["Ba", "4e", 0.1651, 0.6651, 0.4911], ["Mg", "2a", 0, 0, 0], ["Ge", "4e", 0.3589, 0.8589, 0.0421], ["O", "2c", 0, 0.5, 0.8394], ["O", "4e", 0.3612, 0.8612, 0.7315], ["O", "8f", 0.0792, 0.1829, 0.8142]], "relaxed_in": "r²SCAN", "starting_structure": "a calculated one from the Materials Project"}, "values": {"host_band_gap_eV": 5.52, "stable_charges": [1, 0, -1], "transition_levels": [{"charges": "+1/0", "above_valence_band_eV": 3.45, "below_conduction_band_eV": 2.07}, {"charges": "0/-1", "above_valence_band_eV": 3.9, "below_conduction_band_eV": 1.61}], "formation_energy_with_fermi_level_at_valence_band_top_eV": {"+1": -1.77, "0": 1.68, "-1": 5.58}, "formation_energy_with_fermi_level_in_mid_gap_eV": 0.99, "growth_for_these_energies": {"favours_the_defect": "most", "chemical_potentials_from_elements_at_0_K_eV": {"Sb": 0.0, "Ge": -1.12}, "in_equilibrium_with": ["elemental Sb", "solid Mg₂GeO₄ from the Materials Project", "solid MgSb₂O₄ from the Materials Project", "solid Ba₃MgSb₂O₉ from the Materials Project"]}, "unpaired_electrons": {"+1": 0, "0": 1, "-1": 0}, "capture_of_a_carrier": {"charge_before": 0, "captures": "hole", "zero_phonon_line_eV": 3.45, "relaxation_energy_eV": 1.6, "mean_phonon_energy_meV": 52, "huang_rhys_factor": 31.0, "classical_barrier_to_nonradiative_capture_eV": 0.53, "emission_peak_if_radiative_eV": 1.84, "emission_width_at_300_K_eV": 0.78}}, "ground_state": {"method": "r²SCAN", "program": "our DFT code", "energy_above_hull_meV_per_atom": 0, "magnetic_order": "none"}, "notes_on_the_results": {"notes": ["Aligned by the mean electrostatic potential, HSE06's valence-band top lies 0.80 eV below r²SCAN's, and its conduction-band bottom 0.33 eV above r²SCAN's, whose gap is 4.39 eV with the supercell's settings. Unless it is said below, a deep level stays put while those edges move, so its depth changes by that edge's shift.", "The formation energies and levels are from single points in our DFT code with r²SCAN, at the same k-point, on the structures that VASP relaxed: the perfect cell's and the defect's at charges of +1, 0 and −1. The elements' energies are our DFT code's too, as the chemical potentials are. The structures, the spins, the orbitals that decide which states count and the relaxation that follows a capture are VASP's. So are r²SCAN's own gap and band edges above, and the energy by which the perfect crystal traps a carrier, which therefore compares only roughly with the energies here.", "At a charge of +1, it has 4 O at 1.86 to 1.90 Å, where Ge had 4 O at 1.73 to 1.80 Å. At a charge of 0, with one unpaired electron and 92% of the atoms' spin on three O and one Sb, it has 4 O at 1.94 to 1.98 Å, where Ge had 4 O at 1.73 to 1.80 Å, and lies 0.3 Å off the site. At a charge of −1, it has 4 O at 2.00 to 2.07 Å, where Ge had 4 O at 1.73 to 1.80 Å, and lies 0.5 Å off the site.", "At a charge of 0 the defect can capture a hole from the valence-band top, which frees 3.45 eV. The atoms then move, by 3.9 amu^½ Å in mass-weighted distance, and give 1.60 eV to phonons, so the emission peaks at 1.84 eV. Of that relaxation, 0.42 eV is the correction for the cell's size, mostly for the ions' polarisation beyond it. The motion and its forces are only those within the cell. By the forces that set off that motion, the phonons' mean energy is 52 meV, and so the Huang–Rhys factor is 31. That makes the band 0.68 eV wide at half its height in the cold, and 0.78 eV at 300 K. The two states' parabolas cross 0.53 eV up, which is the classical barrier to capture without light. Any error in HSE06's gap passes into these energies. Stiff modes rule the phonons' mean energy, so the Huang–Rhys factor is a lower bound. The hole is taken from its band's edge, though by this method it first traps itself in this crystal, by 0.82 eV, which would lower the zero-phonon line by as much. In our tests in GaN, this method's emission peaks were 0.15 to 0.9 eV too low.", "O₂ is taken as no richer than at 1000 K and 1 bar, and all else is at 0 K. With the Fermi level less than 1.77 eV above the valence-band top its energy is below zero, so it would form until it had pushed the Fermi level back.", "Only the nearest neighbours are listed, so longer bonds may be left out. HSE06 often makes so wide a gap too narrow, by a few tenths of an eV or, in the widest, by over 2 eV, so levels may lie further from one edge or both than is given, and one just inside the true gap may be missed. The edges' error also passes into the formation energies of charged states, and of those with a shallow or localised carrier."]}, "run_times": {"this_property": ["Our DFT code, r²SCAN single point (24 atoms, 24 k-points): 16 s on 4 vCPUs (AMD EPYC).", "Our DFT code, HSE06 single point with band energies (24 atoms, 16 k-points, bands at 1 k-point): 65 s on 16 vCPUs (AMD EPYC).", "Our DFT code, r²SCAN single point with band energies (24 atoms, 54 k-points, bands at 4 k-points): 25 s on 4 vCPUs (AMD EPYC).", "Our DFT code, r²SCAN DFPT Γ-point phonons, permittivity and Born charges with their ground state (24 atoms, 24 k-points, further k-points of its own for the field's response): 76 s on 16 vCPUs (AMD EPYC).", "pydefect, finite-size charge corrections, 12 runs: 2 to 3 s each on 4 vCPUs (AMD EPYC), summing to 27 s.", "Our DFT code, r²SCAN single point, 4 runs (48 atoms, 1 k-point): from 35 s to 47 s (charged cell) on 4 vCPUs (Intel Xeon), summing to 2.8 min.", "Its runs, timed or not, include those on the perfect crystal, and any on an element, but not those behind its hull of competing phases."]}}